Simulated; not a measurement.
{"formula": "Mg3PdPt2", "space_group": "Cmmm", "property": "Bader charges", "method": {"name": "r²SCAN, with Bader's analysis of the density", "program": "our DFT code", "known_error": "In our tests on over 100 crystals, our DFT code's and VASP's mean charges of an element differed by 0.01 e in the median, and by about 0.3 e at most, in perchlorates, where our DFT code's match a calculation with all the electrons."}, "notes": ["A Bader charge is not an oxidation state: in a salt it's usually smaller, and in an alloy it also counts how the atoms share the space.", "Our own script averages the atoms' charges, and gives any maximum of the density on a bond between two like atoms of a non-metal or metalloid to those atoms.", "Electrons between the atoms, as in an electride, count as an atom's unless the density has a maximum there.", "The values leave out spin–orbit coupling."], "values": {"mean_charges_e": {"Mg": 1.61, "Pd": -1.28, "Pt": -1.78}, "mean_basin_volumes_Å3": {"Mg": 5.2, "Pd": 23.7, "Pt": 26.9}}, "structure": {"cell": {"a": 4.236, "b": 12.704, "c": 3.46}, "sites": [["Mg", "2a", 0, 0, 0], ["Mg", "4i", 0, 0.3321, 0], ["Pd", "2c", 0.5, 0, 0.5], ["Pt", "4j", 0, 0.1663, 0.5]], "relaxed_in": "r²SCAN", "starting_structure": "a calculated one from the Alexandria database"}, "ground_state": {"method": "r²SCAN", "program": "our DFT code", "energy_above_hull_meV_per_atom": 6, "magnetic_order": "none"}, "run_times": {"this_property": ["Our DFT code, r²SCAN single point with Bader charges (6 atoms, 972 k-points): 20 s on 4 vCPUs (AMD EPYC)."]}}